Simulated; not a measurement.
{"formula": "Hf2SnP", "space_group": "P6_3/mmc", "property": "Mössbauer parameters", "of": {"nucleus": "119Sn"}, "method": {"name": "r²SCAN", "program": "dft", "known_error": "In our tests its isomer shifts missed 27 measured ones by 0.12 mm/s on average, and its splittings were typically a quarter off, and too large for tin(II)."}, "notes": ["The parameters are for atoms at rest. Velocities are for the γ ray of 23.87 keV. The splitting has the sign of eQVzz, for the excited level's tabulated quadrupole moment Q of −132 mb (Stone, IAEA, INDC(NDS)-0833, 2021).", "The isomer shift is against CaSnO₃ or SnO₂, from the density at the nucleus by a straight line that is fitted to the measured shifts of 27 sites. How well it ranks similar crystals hasn't been tested.", "Spin–orbit coupling is left out, which can move the gradients at and beside Hf and Sn. In our tests it moved some heavy elements' by next to nothing, and Bi's in Bi₂Se₃ by over half.", "The remaining notes are on the crystal's structure and ground state.", "r²SCAN puts grey tin, the reference for Sn, about 0.1 eV per atom too far below white tin, the metal (against the real difference in Mehl et al., arXiv:2010.07168). So a metal's formation energy can be about 0.1 eV too high for each Sn atom, as our fit to measured intermetallics also finds, with a wide scatter. That changes its energy above the hull only where elemental Sn is a competing phase."], "values": {"sites": {"Sn": {"isomer_shift_mm_per_s": 1.92, "quadrupole_splitting_mm_per_s": 1.66, "Vzz_1e21_V_per_m2": -20.0, "asymmetry": 0, "Vzz_axis": "along c"}}}, "structure": {"cell": {"a": 3.654, "c": 14.17}, "sites": [["Hf", "4f", "1/3", "2/3", 0.5997], ["Sn", "2c", "1/3", "2/3", 0.25], ["P", "2a", 0, 0, 0]], "relaxed_in": "r²SCAN", "starting_structure": "a calculated one, made by putting other elements into a structure from the Materials Project or the Crystallography Open Database and relaxing it with the learned potential PET-OMat"}, "ground_state": {"method": "r²SCAN", "program": "dft", "energy_above_hull_meV_per_atom": 55, "magnetic_order": "none"}, "notes_on_the_results": {"notes": ["By Löwdin's projections, Sn's valence shell holds 1.39 s and 2.91 p electrons, of which the p orbital along the axis of Vzz holds 1.15 electrons, and the two across it 0.88 each on average. These counts move charge from anions to cations, so they compare only between sites with like neighbours, and to about 0.03 electron. In our tests such counts followed large changes of a gradient, but not always those of about 10%. In a few test crystals an s electron was worth about +3.6 mm/s of shift, and a p electron −0.4."]}, "run_times": {"this_property": ["r²SCAN single point with electric field gradients (8 atoms, 2,904 k-points): 18 s on 16 vCPUs (Intel Xeon).", "r²SCAN single point with electric field gradients (8 atoms, 1,445 k-points): 30 s on 4 vCPUs (Intel Xeon).", "r²SCAN single point (8 atoms, 784 k-points): 26 s on 4 vCPUs (Intel Xeon).", "Together these used 8.5 vCPU-minutes."]}}